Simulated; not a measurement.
{"formula": "Pr2AuP2O", "space_group": "C2/m", "property": "Mössbauer parameters", "of": {"nucleus": "197Au"}, "method": {"name": "r²SCAN", "program": "our DFT code", "known_error": "Those of linear gold(I) were 11 to 38% too small, and those of square-planar gold(III) up to 1.9 mm/s off, most of all where the measured one is near zero."}, "notes": ["Spin–orbit coupling is left out, which can move the gradients at and beside Au. In our tests it moved some heavy elements' by next to nothing, and Bi's in Bi₂Se₃ by over half.", "The line was fitted to shifts from −1.47 to +2.45 mm/s, so one outside that range may be further off.", "The remaining notes are on the crystal's structure and ground state.", "Pr is calculated as trivalent, with its 4f electrons held in the core, so their moment and levels are left out. Its PAW file is pslibrary's, regenerated with an added f projector that was set by agreement with VASP.", "The ground state's values with spin–orbit coupling are our DFT code's without it, plus the changes that VASP finds in r²SCAN, since our DFT code can't add it with our PAW files that hold 4f electrons in the core."], "caution": "The crystal's structure or ground state is in some doubt; see the notes after the results.", "structure": {"cell": {"a": 15.418, "b": 4.249, "c": 10.003, "beta": 130.92}, "sites": [["Pr", "4i", 0.1319, 0, 0.3118], ["Pr", "4i", 0.1743, 0, 0.7326], ["Au", "4i", 0.4128, 0, 0.1257], ["P", "4i", 0.1451, 0, 0.0245], ["P", "4i", 0.452, 0, 0.5473], ["O", "4i", 0.2789, 0, 0.631]], "relaxed_in": "r²SCAN", "starting_structure": "a measured one from the Crystallography Open Database"}, "values": {"sites": {"Au": {"isomer_shift_mm_per_s": null, "quadrupole_splitting_mm_per_s": 5.96, "Vzz_1e21_V_per_m2": 55.2, "asymmetry": 0.33, "Vzz_axis": "at 90° to its shortest bond (to P)"}}}, "ground_state": {"method": "r²SCAN", "program": "our DFT code", "energy_above_hull_meV_per_atom": 0, "magnetic_order_without_4f_moments": "none"}, "notes_on_the_results": {"notes": ["The parameters are for atoms at rest. Velocities are for the γ ray of 77.3 keV. The splitting has the sign of eQVzz, for the ground level's tabulated quadrupole moment Q of +547 mb (Stone, IAEA, INDC(NDS)-0833, 2021).", "At Au the isomer shift comes out as +3.17 mm/s.", "By Löwdin's projections in our DFT code, Au's d orbitals hold 9.58 electrons, and dxy + dx²−y² − (dxz + dyz)/2 − dz² is −0.08, with z along the axis of Vzz. These counts move charge from anions to cations, so they compare only between sites with like neighbours, and to about 0.03 electron. A positive imbalance makes Vzz more positive, but uneven p orbitals, which aren't counted, often outweigh it.", "The isomer shift is against a source in Pt, from the density at the nucleus by a straight line that is fitted to the measured shifts of 12 sites. It misses those by nearly a fifth of their range, so the shift isn't given as a value. Any hyperfine field from the 4f moments of Pr is left out.", "The remaining notes are on the crystal's structure and ground state.", "The ground state's bands, in r²SCAN, touch or overlap only slightly, and that functional can close a real gap."]}, "run_times": {"this_property": ["Our DFT code, r²SCAN single point with electric field gradients (12 atoms, 882 k-points): 4.1 min on 4 vCPUs (Intel Xeon).", "Our DFT code, r²SCAN single point with electric field gradients on a coarser k-mesh as a check (12 atoms, 375 k-points): 66 s on 4 vCPUs (Intel Xeon).", "Our DFT code, r²SCAN single point (12 atoms, 375 k-points): 17 s on 16 vCPUs (AMD EPYC).", "Together these used 25 vCPU-minutes."]}}